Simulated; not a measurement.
{"formula": "K4La3YS8", "space_group": "R-3m", "property": "effective masses", "method": {"name": "r²SCAN+rVV10 without spin–orbit coupling or phonons, as the bare bands' conductivity masses, averaged over each edge's carriers at 300 K", "program": "The DFT code and BoltzTraP2 26.3.1", "known_error": "In our tests against HSE06 with spin–orbit coupling, r²SCAN's mean masses were 8% off for the electrons of 12 semiconductors and 13% off for the holes of nine, which were mostly too light."}, "notes": ["A carrier's mass is the harmonic mean over directions.", "The distance to the next band is the least at one k-point, among the states within 0.1 eV of the edge.", "Spin–orbit coupling splits a degenerate valence top, and can make the holes' density-of-states mass lighter.", "The calculated cell is nearly 4 copies of a smaller one. That folds the bands, so the next band can be the same one, brought from another wavevector.", "The remaining notes are on the crystal's structure and ground state.", "The gap in r²SCAN+rVV10 is typically 20 to 30% too narrow, by our tests."], "structure": {"cell": {"a": 8.422, "c": 21.788}, "sites": [["K", "3a", 0, 0, 0], ["K", "9e", 0.5, 0, 0], ["La", "9d", 0.5, 0, 0.5], ["Y", "3b", 0, 0, 0.5], ["S", "6c", 0, 0, 0.2379], ["S", "18h", 0.1611, 0.8389, 0.5696]], "relaxed_in": "r²SCAN+rVV10", "starting_structure": "a calculated one from the Alexandria database"}, "values": {"electron_mass_mₑ": 0.74, "electron_masses_by_direction_mₑ": {"in the ab plane": 0.69, "along c": 0.87}, "electron_density_of_states_mass_mₑ": 0.74, "effective_density_of_conduction_states_at_300_K_per_cm3": 1.6e+19, "distance_to_the_next_conduction_band_eV": 0.06, "hole_mass_mₑ": 1.4, "hole_masses_by_direction_mₑ": {"in the ab plane": 1.0, "along c": 3.7}, "hole_density_of_states_mass_mₑ": 2.4, "effective_density_of_valence_states_at_300_K_per_cm3": 9.2e+19, "distance_to_the_next_valence_band_eV": 0.0}, "ground_state": {"method": "r²SCAN+rVV10", "program": "dft", "energy_above_hull_meV_per_atom": 8, "magnetic_order": "none"}, "notes_on_the_results": {"notes": ["Two bands meet at the valence top, to within 5 meV."]}, "run_times": {"this_property": ["r²SCAN+rVV10 single point with band energies, 6 runs (16 atoms, 3×3×3 k-mesh): from 6 s (bands at 19 k-points) to 26 s (bands at 320 k-points) on 16 vCPUs, summing to 98 s.", "BoltzTraP2, band interpolation and Boltzmann transport (16 atoms, 12 bands, 451 irreducible k-points): 16 s on 4 vCPUs (Intel Xeon).", "Together these used 27 vCPU-minutes."]}}